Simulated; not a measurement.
{"fragment": "CH2C(C)O", "formula": "C3H2O", "face": "Rh(111)", "about": "Part of a network of reactions for the thermal atomic layer deposition of Rh on itself. The slab was cut from the crystal at rev-vdW-DF2's lattice (a = 3.811 Å), and is 6.6 Å thick, with its lowest 50% of atoms held. In rev-vdW-DF2's tests of this slab with Cl, CO and an adatom, a finer k-mesh than the energies' moved an energy of adsorption by up to 0.01 eV (0.6%), a wider cell (where the site was the same) by 0.04 eV (2.1%), and more held layers by 0.06 eV (3.0%), where the percentages are of those energies' mean size. The clean slab has no moment in rev-vdW-DF2, but r²SCAN+rVV10 has a magnetic state that is 3 meV an atom lower, which isn't used.", "method": "Plane-wave PAW DFT. rev-vdW-DF2 made the structures and vibrations, from starts that learned potentials proposed, and r²SCAN+rVV10, optB88-vdW and RPBE are single points on those structures. optB88-vdW is close kin to rev-vdW-DF2, so their agreement shows little, and RPBE has no dispersion, so it binds large fragments too weakly. A star marks what is adsorbed. Each fragment is alone in its cell on a clean face, where a film that grows is crowded and rough. Energies are electronic, with no zero-point energy unless they say so. The slab is Rh64, with its lowest 32 atoms held, in a cell of 1.01 nm² by 22.5 Å, with a dipole correction. Its k-mesh is 2×2 shifted for structures and 3×3 shifted for energies, which are extrapolated from a Gaussian smearing of 0.2 eV. Each energy had a search for lower electronic states. rev-vdW-DF2's also tested for a magnet, and the other methods have spin only where it found one. Free molecules and solids were relaxed in rev-vdW-DF2 too, in cells and meshes of their own, and each method has one cutoff for them and the slab. Atoms count as bonded within 1.22 times the sum of their covalent radii plus 0.1 Å, and hollows of different stacking aren't told apart. Wavenumbers are with the slab held still, so by the reduced mass the stretch of a bond to one of its atoms is too low, by up to about half where that atom is much the lighter.", "search": "The learned potential PET-MAD relaxed 56 starts, which were made by docking it at random sites. It then tried 32 changes to the lowest. Another learned potential relaxed 96 more starts. DFT relaxed 5 of the proposed structures.", "known_errors": ["Against 9 binding energies of H, O and small molecules on Ru, Rh and Ir, derived from measurements, the mean absolute error was 0.33 eV (29% of the mean size) in rev-vdW-DF2, 0.49 (43%) in r²SCAN+rVV10, 0.33 (29%) in optB88-vdW and 0.29 (25%) in RPBE. In rev-vdW-DF2, all of them were too strong. RPBE's error is mostly that of NH₃ and two alkanes, which it binds too weakly or not at all. In rev-vdW-DF2, 7 differences between them of over 0.2 eV (0.61 on average) were 25% off, and 100% had the right sign. So rev-vdW-DF2 missed our pass mark (0.2 eV and 25%, with differences under 50% off and 85% right in sign). Trends between faces are barely tested. No measured case had a halogen, a precursor or a large ligand, or was on Mo or a compound.", "A random 75 early fragments were searched again, about three times as hard and from another seed. In rev-vdW-DF2 that found a state over 0.1 eV lower (3% of a mean formation energy) in 6 of them, by at most 0.8 eV. The larger ones among them had had about 50 to 65 starts on PET-MAD, where later ones have 112."], "first_starts_that_became_something_else_on_PET-MAD": {"CCH2CO*": 1}, "formation_energy_eV": {"reaction": "3 CH4(g) + H2O(g) → CH2C(C)O* + 6 H2(g)", "rev-vdW-DF2": 3.77, "r²SCAN+rVV10": 3.99, "optB88-vdW": 3.81, "RPBE": 5.17, "range": "1.40 eV, 33% of their mean size (0.22 eV without RPBE)", "signs": "agree"}, "in_rev-vdW-DF2": {"bonded": "C to 3 Rh; C to 1 Rh (×2); O to 1 Rh", "bonds_to_the_slab_Å": {"C1–Rh(s)": [1.92, 1.98, 2.08], "C2–Rh(s)": [2.15], "C3–Rh(s)": [2.24], "O6–Rh(s)": [2.1]}, "own_bonds_Å": {"C1–C2": 1.48, "C2–C3": 1.43, "C3–H4": 1.09, "C3–H5": 1.09, "C2–O6": 1.32}, "bader_charge_e": -0.66, "bader_charges_e": {"C1": -0.35, "C2": 0.66, "C3": -0.1, "H4": 0.07, "H5": 0.07, "O6": -1.0}, "work_function_eV": {"clean": 5.43, "with_it": 5.3}, "d_band_centre_of_the_bonded_atoms_when_clean_eV": -1.77, "largest_move_of_a_slab_atom_Å": 0.17, "wavenumbers_cm-1": "131 184 248 319 332 428 528 623 630 727 890 930 939 1160 1279 1414 3030 3123", "poses_and_their_eV_above_it_on_the_structures_mesh": [["C to 3 Rh; C to 1 Rh (×2); O to 1 Rh", 0.0], ["C to 3 Rh; C to 1 Rh (×2); O to 1 Rh", 0.04], ["C to 3 Rh; C to 1 Rh", 0.06], ["C to 3 Rh; C to 1 Rh", 0.11], ["C to 3 Rh; C to 1 Rh", 0.15]], "structure_Å": "C1 0.00 0.00 1.21; C2 0.71 -1.02 2.02; C3 2.07 -0.71 2.30; H4 2.71 -1.51 2.67; H5 2.34 0.31 2.59; O6 0.22 -2.24 2.10; Rh(s) -1.33 -0.69 0.00; Rh(s) 1.63 -0.68 0.10; Rh(s) 0.14 1.67 0.15; Rh(s) 0.14 -2.98 0.14"}, "run_times": ["a search for a fragment's poses with the learned potential PET-MAD (70 atoms): 225 s on 16 vCPUs (AMD EPYC).", "relaxations with a learned potential, and not DFT (70 atoms): 11 s on one shared H100.", "rev-vdW-DF2 relaxation of a slab, 6 runs (64 to 70 atoms): 27 to 117 s each on 16 vCPUs (AMD EPYC, Intel Xeon).", "rev-vdW-DF2 single point on a slab, with a search for lower electronic states, 3 runs (64 to 70 atoms): 21 to 254 s each on 16 vCPUs (AMD EPYC).", "r²SCAN+rVV10 single point on a slab, with a search for lower electronic states, 2 runs (64 to 70 atoms): 103 to 131 s each on 16 vCPUs (AMD EPYC).", "optB88-vdW single point on a slab, with a search for lower electronic states, 2 runs (64 to 70 atoms): 43 to 49 s each on 16 vCPUs (AMD EPYC).", "RPBE single point on a slab, with a search for lower electronic states, 2 runs (64 to 70 atoms): 26 to 30 s each on 16 vCPUs (AMD EPYC).", "rev-vdW-DF2 force constants of an adsorbate by finite differences in the DFT code (70 atoms): 475 s on 16 vCPUs (AMD EPYC)."]}